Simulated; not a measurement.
{"formula": "BaCr2As2", "space_group": "I4/mmm", "property": "electric field gradients and quadrupole couplings", "method": {"name": "r²SCAN", "program": "dft", "known_error": "In our tests on 74 crystals, none a known magnet or with a U, 83 quadrupole couplings lay typically 10% from the measured ones, but small ones can be far off, and in four salts with nearly degenerate d orbitals Fe's Mössbauer splittings were mostly 1.6 to 3 times too large."}, "notes": ["The gradients are for atoms at rest. Vzz is the tensor's principal value of largest size. A coupling is the size of eQVzz/h, for the isotope's tabulated quadrupole moment Q (Stone, IAEA, INDC(NDS)-0833, 2021).", "The gradients are those of the magnetic state, whose order, uneven filling of the orbitals or slight distortion can give a site a gradient or an asymmetry that the structure's symmetry forbids. Where it makes a site's atoms differ, the largest is given. An NQR line leaves out the hyperfine field of that order, which would split it.", "The remaining notes are on the crystal's structure and ground state.", "r²SCAN can give a metal moments that are too large, or that the real one lacks, and can choose the wrong order.", "r²SCAN's large moments on Cr made several metals' volumes over 5% too large in our tests."], "caution": "Some of these results are doubtful; see the notes after them.", "structure": {"cell": {"a": 4.176, "c": 12.955}, "sites": [["Ba", "2a", 0, 0, 0], ["Cr", "4d", 0, 0.5, 0.25], ["As", "4e", 0, 0, 0.3596]], "relaxed_in": "r²SCAN", "starting_structure": "a calculated one from the Materials Project"}, "values": {"sites": {"Ba": {"Vzz_1e21_V_per_m2": -4.42, "asymmetry": 0.0, "isotope": "137Ba", "quadrupole_coupling_size_MHz": 25.2, "highest_NQR_line_MHz": 12.6}, "Cr": {"Vzz_1e21_V_per_m2": 1.97, "asymmetry": 0.0, "isotope": "53Cr", "quadrupole_coupling_size_MHz": 7.15, "highest_NQR_line_MHz": 3.58}, "As": {"Vzz_1e21_V_per_m2": 5.69, "asymmetry": 0.0, "Vzz_axis": "along c", "isotope": "75As", "quadrupole_coupling_size_MHz": 42.8, "highest_NQR_line_MHz": 21.4}}}, "ground_state": {"method": "r²SCAN", "program": "dft", "energy_above_hull_meV_per_atom": 0, "magnetic_order": "antiferromagnetic"}, "notes_on_the_results": {"notes": ["By Löwdin's projections, As's p orbital along the axis of Vzz holds 1.28 electrons, and the two across it 1.35 each on average. These counts move charge from anions to cations, so they compare only between sites with like neighbours, and to about 0.03 electron. So small an imbalance says little about the gradient.", "At Ba and Cr, a coarser mesh of k-points may change the gradient by up to a quarter, or by 0.04 × 10²¹ V/m² where it is small."]}, "run_times": {"this_property": ["r²SCAN single point with electric field gradients, 2 runs (10 atoms, spin-polarised): 16 s (1,800 k-points) and 29 s (864 k-points) on 16 vCPUs.", "r²SCAN single point (10 atoms, 392 k-points, spin-polarised): 17 s on 16 vCPUs (AMD EPYC).", "Together these used 17 vCPU-minutes."]}}